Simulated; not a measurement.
{"formula": "Ce2SnO2", "space_group": "I4/mmm", "property": "magnetic moments under pressure", "method": {"name": "r²SCAN, from cells of slightly less and more volume with the shape and atoms relaxed, at 0 K", "program": "dft", "known_error": "In our tests of r²SCAN on three strongly magnetic metals, the net moment's fall with pressure was within 12% of the measured one in two of them, but three times too small in YFe₂, and in 29 crystals whose d ln m/d ln V was 1 or more, another meta-GGA found no magnetic order in half, and typically differed by a factor of two in the rest."}, "notes": ["The values leave out spin–orbit coupling.", "The remaining notes are on the crystal's structure and ground state.", "r²SCAN leaves the 4f electron of trivalent Ce at the Fermi level, which can make an insulator a metal. A partly filled 4f shell has several states in r²SCAN, and a calculation can end in one that is up to 0.1 eV per atom above the lowest.", "Without a U, r²SCAN can turn an insulating oxide or halide with moments into a metal.", "r²SCAN can give a metal moments that are too large, or that the real one lacks, and can choose the wrong order."], "caution": "Some of these results are doubtful; see the notes after them.", "values": {"log_moment_slope_with_log_volume": 1.23, "hydrostatic_bulk_modulus_GPa": 57.9}, "structure": {"cell": {"a": 3.964, "c": 13.681}, "sites": [["Ce", "4e", 0, 0, 0.3387], ["Sn", "2a", 0, 0, 0], ["O", "4d", 0, 0.5, 0.25]], "relaxed_in": "r²SCAN", "starting_structure": "a calculated one, made by putting other elements into a structure from the Materials Project or the Crystallography Open Database and relaxing it with the learned potential PET-OMat"}, "ground_state": {"method": "r²SCAN", "program": "dft", "energy_above_hull_meV_per_atom": 0, "magnetic_order": "antiferromagnetic"}, "notes_on_the_results": {"notes": ["With 2% less and more volume (steps of 0.02 in ln V), and the shape and atoms relaxed, in the same magnetic order, the pressure changes by +1.23 and −1.08 GPa, which is a bulk modulus of 57.9 GPa. Each 1% of volume changes a by 0.24% and c by 0.52%.", "The integral of the spin density's size, which is 0.35 μB per atom, changes by −2.44% when squeezed and by +2.46% when stretched, so d ln m/d ln V is 1.23.", "Its elastic constants didn't settle whether the structure is mechanically stable, and these results are for it with its symmetry kept."]}, "run_times": {"this_property": ["r²SCAN relaxation in a fixed cell, 6 runs (5 atoms, 800 k-points, spin-polarised): from 44 s (5 steps) to 75 s (3 steps) on 16 vCPUs, summing to 6.2 min."]}}